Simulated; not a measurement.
{"material": "amorphous SiO₂/largely crystalline HfO₂ with an oxide layer of 75% Dy and 25% Cs", "family": "dipole layers between amorphous silica and largely crystalline hafnia", "design": {"dopant": "Dy", "codopant": "Cs", "share": 25}, "added_cations_1e14_per_cm2": {"Cs": 1.81, "Dy": 5.44}, "method": "Learned potentials made this structure. NEP89 quenched the two films, and PET-MAD relaxed them, and then, with every mass set to 25 u, melted the middle of the stack at 5000 K, held it at 3200 K for 4.5 ps, cooled it to 1400 K in 9 ps and then to 100 K, and relaxed it. r²SCAN in our DFT code at 500 eV (PAW, Γ point, dipole correction) then relaxed it for up to 12 steps, towards 0.12 eV/Å. Atoms tagged 0 stayed where the potentials put them, and those tagged 2 moved as one body. The undoped stacks' and crystalline oxides' values were calculated beforehand in our DFT code, with the same PAW files. A threshold shift is the vacuum step of a blank, which is the same stack with a layer of HfO₂, less this stack's. The learned potential is poor for open 4f shells, so it melted Y in place of Dy, and only the DFT relaxation tells the two apart. There Dy is trivalent, with its 4f electrons held in the core, so their levels are left out of the gap.", "check_against_measurements": "This method missed its check: for six elements, differences between mean shifts were 0.32 V off, where 0.25 was allowed and predicting no change gives 0.44. That supports a large change's direction, and not its size. The other quantities are unchecked. No measured shift was compared for Cs. Measured with Dy alone, in other stacks: about −0.25 V from a 1 nm cap, of which an unknown share reached the interface (Van Elshocht et al., Journal of Vacuum Science and Technology B 27, 209, 2009).", "limits": "There is no silicon channel, gate metal or fixed charge, and the layer was put at the interface by hand. The potentials have no explicit long-range electrostatics. PET-MAD's energies favour large dipoles more than r²SCAN's do, so it probably exaggerates differences between layers. The slab's free faces can set its gap. The melt's height is fixed by an assumed volume for each oxide, which the added thickness mostly repeats.", "note": "This is one small glass. Its step scatters from glass to glass by 0.6 to 1.2 V, depending on the layer, so only the mean of many is a prediction. A state's shares are as our DFT code divides it among the atoms, and another division would give other shares.", "caution": "Some of these results are doubtful; see the notes after them.", "zero_of_the_shifts": "The blank only adds HfO₂ to HfO₂, which should shift nothing, yet its vacuum step lies 0.26 ± 0.05 V from that of the stack with no layer, for an unknown cause. So the zero of these shifts is unsure by about that much, and those from the blank were mostly more negative than the measured ones.", "threshold_shift_of_all_cells_V": {"mean": -0.76, "standard_error": 0.079, "cells": 125, "mean_from_the_stack_with_no_layer": -0.489}, "r2SCAN": {"vacuum_step_hafnia_less_silica_eV": 0.225, "slab_gap_eV": 4.039, "highest_filled_state_shares": {"Si": 0.0, "O": 0.96, "Hf": 0.04, "Dy": 0.0, "Cs": 0.0}, "lowest_empty_state_shares": {"Si": 0.23, "O": 0.71, "Hf": 0.02, "Dy": 0.03, "Cs": 0.02}, "threshold_shift_V": -1.826, "largest_force_left_eV_per_angstrom": 0.173, "dopants": {"Cs": {"effective_coordination_number": 6.93, "oxygen_bond_angstrom": 3.168, "share_of_its_oxygens_on_Si": 0.53, "share_of_its_oxygens_on_Hf": 0.53}, "Dy": {"effective_coordination_number": 5.33, "oxygen_bond_angstrom": 2.284, "share_of_its_oxygens_on_Si": 0.23, "share_of_its_oxygens_on_Hf": 0.8}}, "Si_O_Si_bridges": 44, "oxygens_on_one_Si": 8, "O_O_bonds": 0}, "structure_from_the_learned_potentials": {"cell_angstrom": [10.5, 10.5, 29.0], "elements": "Si Si Si Si O Si O O O O O O O O Si O Si O O O O Si Si O Si O Si Si O Si O Si O O Si O O Si Si O Si O O O Si O Si O O O O O O O O Si O O O Si O O O O O O Si O O O Si O O O O Hf Hf Hf O O Hf O Hf O Hf O O Hf O O Hf Hf O O Hf Hf O O Hf Hf O O O O Hf O O Hf O Hf O O Hf O O O O O O O Hf O O O O Hf Hf O O O O O Hf Hf O O O O O O O O Hf Hf O O Dy O O O Dy Dy Dy O Dy O O Cs Cs Dy O O", "tags": "101101010100101010011001100100000010100100011100110111110010110101011110122222222111122111122121111111221112212121212212111211212211122212122222111111111111111111", "positions_angstrom": [[5.28, 9.957, 11.531], [0.029, 0.477, 6.063], [3.844, 1.995, 11.639], [1.402, 1.163, 9.745], [0.359, 4.674, 5.424], [9.364, 2.524, 10.837], [9.82, 3.483, 7.446], [6.865, 9.99, 11.623], [0.684, 6.24, 7.633], [4.775, 8.632, 12.258], [0.181, 1.954, 5.411], [3.672, 9.9, 7.715], [0.126, 7.503, 9.847], [10.15, 7.222, 5.435], [4.377, 3.912, 9.355], [7.643, 7.976, 5.513], [10.315, 6.145, 8.973], [6.54, 6.491, 7.311], [8.519, 3.264, 5.143], [4.739, 10.184, 10.026], [1.398, 8.368, 12.162], [5.299, 6.483, 8.323], [2.772, 0.63, 7.114], [3.57, 2.93, 12.941], [8.452, 10.073, 11.367], [7.267, 3.893, 7.365], [9.726, 9.904, 8.584], [1.773, 4.882, 10.703], [4.418, 3.445, 7.814], [9.18, 8.419, 5.939], [9.658, 9.838, 5.264], [4.358, 3.107, 6.244], [4.987, 6.878, 5.232], [2.139, 1.494, 8.342], [3.862, 3.916, 14.202], [1.559, 10.446, 6.271], [5.312, 3.58, 14.829], [0.732, 6.16, 6.003], [6.57, 6.749, 5.722], [5.112, 7.927, 8.993], [3.713, 6.039, 5.895], [9.44, 8.628, 7.558], [3.912, 6.239, 7.499], [4.753, 2.825, 10.524], [4.009, 9.113, 9.081], [2.325, 6.404, 10.968], [8.556, 4.02, 8.32], [9.779, 0.637, 7.508], [4.73, 0.801, 12.284], [3.77, 5.494, 13.84], [2.232, 6.563, 5.502], [0.274, 2.245, 10.105], [5.326, 5.265, 9.439], [9.151, 9.221, 12.526], [8.378, 3.177, 9.702], [1.512, 7.85, 10.648], [7.074, 5.351, 5.072], [8.817, 5.601, 8.643], [9.485, 3.502, 12.106], [9.993, 3.36, 5.834], [0.381, 4.966, 9.914], [2.514, 1.318, 10.945], [3.708, 4.437, 5.547], [0.609, 10.228, 9.493], [3.584, 1.677, 6.155], [1.51, 4.166, 12.105], [7.146, 3.866, 5.74], [2.835, 4.199, 9.73], [2.632, 8.581, 9.737], [8.623, 9.759, 9.753], [0.135, 4.266, 13.017], [5.812, 2.971, 5.51], [6.222, 10.368, 18.722], [0.659, 6.754, 23.875], [7.662, 6.753, 23.868], [4.162, 0.134, 22.397], [5.911, 2.799, 23.498], [7.662, 0.136, 22.399], [5.911, 4.27, 22.105], [9.414, 6.798, 21.912], [9.411, 2.798, 23.504], [9.49, 9.554, 19.031], [7.991, 2.577, 16.947], [6.988, 7.568, 17.525], [2.24, 9.336, 16.342], [5.913, 6.797, 21.912], [9.412, 4.27, 22.114], [2.34, 6.4, 19.45], [10.18, 5.794, 13.052], [3.761, 7.968, 19.689], [5.001, 3.839, 16.842], [7.662, 5.384, 22.395], [7.658, 3.946, 23.925], [1.945, 5.051, 17.839], [0.662, 5.386, 22.4], [8.258, 6.12, 16.89], [8.834, 1.157, 11.508], [3.08, 7.947, 15.042], [0.862, 3.998, 16.369], [4.66, 0.865, 18.157], [4.549, 5.738, 17.205], [7.529, 8.308, 19.959], [2.408, 1.55, 21.915], [2.41, 9.522, 22.114], [10.402, 0.974, 18.611], [2.281, 7.667, 17.509], [3.002, 3.847, 15.641], [0.66, 0.136, 22.401], [5.913, 1.547, 21.915], [2.859, 6.235, 16.195], [2.408, 6.801, 21.917], [0.443, 1.948, 16.721], [4.162, 5.385, 22.396], [3.89, 5.254, 20.21], [4.163, 6.751, 23.871], [3.945, 2.789, 18.287], [9.41, 9.521, 22.109], [4.162, 3.944, 23.923], [3.746, 0.478, 19.971], [5.912, 9.519, 22.108], [7.726, 9.388, 18.104], [7.703, 5.451, 20.262], [0.76, 2.695, 19.321], [0.661, 1.504, 23.876], [8.658, 7.015, 15.244], [9.459, 7.724, 20.019], [2.411, 2.798, 23.501], [9.465, 6.556, 18.44], [7.66, 9.195, 23.925], [0.658, 9.196, 23.926], [6.963, 4.472, 17.041], [0.794, 5.297, 20.33], [2.313, 9.479, 19.767], [2.41, 8.049, 23.502], [4.162, 9.193, 23.925], [0.662, 3.947, 23.928], [8.676, 0.342, 16.896], [7.662, 1.504, 23.874], [1.01, 7.943, 19.989], [4.161, 1.502, 23.87], [2.412, 4.271, 22.112], [9.411, 1.55, 21.918], [5.912, 8.047, 23.498], [9.41, 8.048, 23.498], [8.748, 2.22, 18.813], [1.612, 10.275, 18.031], [2.673, 3.03, 20.068], [0.804, 0.215, 20.368], [0.665, 9.586, 15.122], [1.054, 5.804, 15.446], [10.047, 1.1, 14.996], [3.261, 7.398, 12.974], [9.508, 4.228, 19.546], [0.375, 3.35, 14.356], [10.18, 7.788, 13.901], [6.062, 2.01, 17.099], [9.485, 4.283, 17.107], [6.213, 10.497, 14.736], [7.081, 5.13, 12.851], [5.879, 6.848, 19.631], [8.301, 2.252, 15.057], [3.892, 10.442, 16.588]]}, "structure_after_r2SCAN": {"cell_angstrom": [10.5, 10.5, 29.0], "elements": "Si Si Si Si O Si O O O O O O O O Si O Si O O O O Si Si O Si O Si Si O Si O Si O O Si O O Si Si O Si O O O Si O Si O O O O O O O O Si O O O Si O O O O O O Si O O O Si O O O O Hf Hf Hf O O Hf O Hf O Hf O O Hf O O Hf Hf O O Hf Hf O O Hf Hf O O O O Hf O O Hf O Hf O O Hf O O O O O O O Hf O O O O Hf Hf O O O O O Hf Hf O O O O O O O O Hf Hf O O Dy O O O Dy Dy Dy O Dy O O Cs Cs Dy O O", "tags": "101101010100101010011001100100000010100100011100110111110010110101011110122222222111122111122121111111221112212121212212111211212211122212122222111111111111111111", "positions_angstrom": [[5.369, 10.127, 11.462], [0.029, 0.477, 6.063], [3.782, 2.056, 11.632], [1.379, 1.197, 9.734], [0.359, 4.674, 5.424], [9.415, 2.589, 10.802], [9.82, 3.483, 7.446], [6.908, 10.49, 11.558], [0.684, 6.24, 7.633], [5.05, 8.718, 12.117], [0.181, 1.954, 5.411], [3.672, 9.9, 7.715], [0.094, 7.588, 9.757], [10.15, 7.222, 5.435], [4.376, 3.929, 9.348], [7.643, 7.976, 5.513], [10.298, 6.182, 8.961], [6.54, 6.491, 7.311], [8.519, 3.264, 5.143], [4.828, 10.272, 9.944], [1.364, 8.527, 12.056], [5.299, 6.483, 8.323], [2.772, 0.63, 7.114], [3.523, 3.04, 12.884], [8.472, 10.19, 11.328], [7.267, 3.893, 7.365], [9.726, 9.904, 8.584], [1.784, 4.986, 10.658], [4.418, 3.445, 7.814], [9.18, 8.419, 5.939], [9.658, 9.838, 5.264], [4.358, 3.107, 6.244], [4.987, 6.878, 5.232], [2.139, 1.494, 8.342], [3.755, 4.202, 14.009], [1.559, 10.446, 6.271], [5.242, 4.06, 14.602], [0.732, 6.16, 6.003], [6.57, 6.749, 5.722], [5.118, 7.935, 8.987], [3.713, 6.039, 5.895], [9.44, 8.628, 7.558], [3.912, 6.239, 7.499], [4.716, 2.819, 10.491], [4.059, 9.16, 9.086], [2.284, 6.524, 10.864], [8.556, 4.02, 8.32], [9.779, 0.637, 7.508], [4.61, 0.824, 12.27], [3.554, 5.738, 13.531], [2.232, 6.563, 5.502], [0.284, 2.332, 9.99], [5.351, 5.266, 9.428], [9.043, 9.172, 12.388], [8.358, 3.144, 9.675], [1.465, 7.961, 10.57], [7.074, 5.351, 5.072], [8.817, 5.601, 8.643], [9.484, 3.636, 12.002], [9.993, 3.36, 5.834], [0.385, 5.017, 9.88], [2.453, 1.36, 10.951], [3.708, 4.437, 5.547], [0.598, 10.244, 9.498], [3.584, 1.677, 6.155], [1.507, 4.26, 12.041], [7.146, 3.866, 5.74], [2.851, 4.291, 9.699], [2.678, 8.69, 9.765], [8.58, 9.866, 9.707], [0.104, 4.48, 12.89], [5.812, 2.971, 5.51], [6.059, 10.796, 18.306], [0.508, 7.417, 23.473], [7.512, 7.417, 23.466], [4.011, 0.798, 21.995], [5.76, 3.463, 23.096], [7.511, 0.8, 21.997], [5.761, 4.933, 21.703], [9.263, 7.462, 21.51], [9.26, 3.462, 23.102], [9.412, 9.987, 18.573], [7.828, 2.958, 16.597], [6.875, 8.026, 17.137], [2.122, 9.736, 16.034], [5.762, 7.461, 21.51], [9.262, 4.934, 21.712], [2.184, 7.02, 19.057], [10.17, 6.002, 12.772], [3.596, 8.55, 19.232], [4.888, 4.296, 16.613], [7.511, 6.048, 21.993], [7.507, 4.61, 23.523], [1.944, 5.463, 17.613], [0.511, 6.05, 21.998], [8.107, 6.49, 16.593], [9.119, 1.186, 11.566], [2.962, 8.296, 14.731], [0.748, 4.247, 16.327], [4.489, 1.32, 17.84], [4.455, 6.222, 16.874], [7.422, 8.837, 19.557], [2.258, 2.214, 21.513], [2.26, 10.186, 21.712], [10.26, 1.401, 18.163], [2.067, 8.038, 17.14], [2.905, 4.178, 15.44], [0.509, 0.8, 21.999], [5.763, 2.21, 21.513], [2.706, 6.578, 15.889], [2.257, 7.464, 21.515], [0.345, 2.196, 16.318], [4.011, 6.049, 21.994], [3.762, 5.896, 19.824], [4.012, 7.415, 23.469], [3.837, 3.266, 18.054], [9.26, 10.185, 21.707], [4.012, 4.608, 23.521], [3.703, 0.911, 19.699], [5.762, 10.182, 21.706], [7.589, 9.835, 17.745], [7.576, 6.052, 19.843], [0.643, 3.341, 18.51], [0.51, 2.168, 23.474], [8.498, 7.241, 14.887], [9.332, 8.189, 19.578], [2.261, 3.462, 23.099], [9.403, 6.977, 18.033], [7.509, 9.859, 23.523], [0.508, 9.86, 23.524], [6.833, 4.875, 16.826], [0.661, 5.775, 19.927], [2.188, 10.066, 19.504], [2.26, 8.713, 23.1], [4.011, 9.857, 23.523], [0.511, 4.61, 23.526], [8.538, 0.802, 16.534], [7.511, 2.168, 23.472], [0.856, 8.506, 19.63], [4.01, 2.166, 23.468], [2.261, 4.935, 21.71], [9.26, 2.213, 21.516], [5.761, 8.711, 23.096], [9.26, 8.712, 23.096], [8.623, 2.628, 18.48], [1.556, 10.711, 17.711], [2.411, 3.87, 19.594], [0.648, 0.888, 19.952], [0.529, 9.934, 14.862], [0.888, 6.108, 15.262], [9.886, 1.462, 14.596], [3.328, 7.681, 12.741], [9.304, 4.677, 19.222], [0.292, 3.634, 14.251], [10.232, 7.918, 13.814], [5.89, 2.43, 16.77], [9.319, 4.644, 16.784], [6.17, 10.506, 14.659], [7.122, 5.437, 12.732], [5.702, 7.402, 19.218], [8.135, 2.648, 14.711], [3.771, 10.861, 16.248]]}, "notes_on_the_results": {"known_limit": "Where our DFT code holds a lanthanide's 4f shell in the core, it uses pslibrary's PAW files with an added f projector. That projector was set by agreement with VASP, so a repeat in VASP isn't wholly independent. "}, "run_times": ["melt and quench of 2 cells with the learned potential PET-MAD, 64 runs (162 atoms): 1,912 to 5,877 s each on 4 vCPUs (AMD EPYC, Intel Xeon).", "r²SCAN relaxation in our DFT code, 126 runs (162 atoms): 134 to 1,678 s each on 16 vCPUs (AMD EPYC, Intel Xeon).", "HSE06 single point in our DFT code, 4 runs (162 atoms): 499 to 772 s each on 16 vCPUs (AMD EPYC)."]}